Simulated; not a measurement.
{"formula": "LiCeCl5", "space_group": "C2/c", "property": "Bader charges", "method": {"name": "r²SCAN+rVV10, with Bader's analysis of the density", "program": "our DFT code", "known_error": "In our tests on over 100 crystals, our DFT code's and VASP's mean charges of an element differed by 0.01 e in the median, and by about 0.3 e at most, in perchlorates, where our DFT code's match a calculation with all the electrons."}, "notes": ["A Bader charge is not an oxidation state: in a salt it's usually smaller, and in an alloy it also counts how the atoms share the space.", "Our own script averages the atoms' charges, and gives any maximum of the density on a bond between two like atoms of a non-metal or metalloid to those atoms.", "The remaining notes are on the crystal's structure and ground state.", "The gap of a halide in r²SCAN+rVV10 is typically 25 to 35% too narrow, by our tests."], "values": {"mean_charges_e": {"Li": 0.91, "Ce": 2.23, "Cl": -0.63}, "mean_basin_volumes_Å3": {"Li": 3.7, "Ce": 17.7, "Cl": 35.3}}, "structure": {"cell": {"a": 10.239, "b": 8.859, "c": 10.141, "beta": 117.9}, "sites": [["Li", "4e", 0, 0.1506, 0.25], ["Ce", "4c", 0.25, 0.25, 0], ["Cl", "4e", 0, 0.6747, 0.25], ["Cl", "8f", 0.1203, 0.3163, 0.1585], ["Cl", "8f", 0.1665, 0.0295, 0.4737]], "relaxed_in": "r²SCAN+rVV10", "starting_structure": "a calculated one from the Alexandria database"}, "ground_state": {"method": "r²SCAN+rVV10", "program": "our DFT code", "energy_above_hull_meV_per_atom": 73, "magnetic_order": "none"}, "notes_on_the_results": {"notes": ["The basins leave out 3% of the cell, where the density is under 0.001 electrons per bohr³."]}, "run_times": {"this_property": ["Our DFT code, r²SCAN+rVV10 single point with Bader charges (14 atoms, 120 k-points): 28 s on 16 vCPUs (AMD EPYC)."]}}